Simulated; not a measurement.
{"formula": "BaZr4(AsO4)6", "space_group": "R-3", "property": "spin–orbit splittings at the band edges", "method": {"name": "r²SCAN with spin–orbit coupling", "program": "dft", "known_error": "In our tests on 11 semiconductors with no atom heavier than tellurium, r²SCAN's split-off energies were typically 5% under the measured ones (in Carrier and Wei, arXiv:cond-mat/0403409), while its gaps are usually too narrow, and its spin splittings have had only one test against measurement (Sakano et al., arXiv:1205.3005)."}, "notes": ["The bands, and so the gap, were made self-consistent with spin–orbit coupling, with no atom moved.", "The crystal has an inversion, which with time reversal keeps every level twofold, so no band's spins are split.", "Coordinates of k are in the reciprocal axes of the conventional cell.", "The remaining notes are on the crystal's structure and ground state.", "The gap in r²SCAN is typically 20 to 30% too narrow, by our tests."], "structure": {"cell": {"a": 8.923, "c": 24.765}, "sites": [["Ba", "3a", 0, 0, 0], ["Zr", "6c", 0, 0, 0.1481], ["Zr", "6c", 0, 0, 0.3527], ["As", "18f", 0.0036, 0.2845, 0.7484], ["O", "18f", 0.0151, 0.1854, 0.0906], ["O", "18f", 0.0167, 0.8193, 0.1934], ["O", "18f", 0.0736, 0.2184, 0.3978], ["O", "18f", 0.0856, 0.2192, 0.6984]], "relaxed_in": "r²SCAN", "starting_structure": "a guess, made by putting other elements into another crystal's structure, and relaxing or resizing it with learned potentials"}, "values": {"r²SCAN_gap_without_the_coupling_eV": 5.22, "r²SCAN_gap_with_the_coupling_eV": 5.21, "valence_top_at": "Γ", "conduction_bottom_at": "near k = (0.6, −0.35, 0.71)", "valence_spin_splitting_meV": 0, "valence_spin_splitting_coefficient_α_eV_Å": 0, "conduction_spin_splitting_meV": 0, "conduction_spin_splitting_coefficient_α_eV_Å": 0}, "ground_state": {"method": "r²SCAN", "program": "dft", "energy_above_hull_meV_per_atom": 0, "magnetic_order": "none"}, "notes_on_the_results": {"notes": ["Without the coupling, neither edge is a threefold level that lies clear of the other bands, so no split-off energy is given."]}, "run_times": {"this_property": ["r²SCAN+SOC single point with band energies (35 atoms, 16 k-points, with a search for the band edges over many further k-points): 23 s on 16 vCPUs (AMD EPYC)."]}}